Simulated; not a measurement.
{"material": "amorphous Al₅₃Hf₄₇ oxide", "family": "amorphous high-κ oxides", "design": {"base": "Al", "second": "Hf", "second_percent": 47, "third": null, "third_percent": 0, "fourth": null, "fourth_percent": 0, "nitrogen": 0}, "nominal_atomic_percent": {"Al": 19.38, "Hf": 17.18, "O": 63.44}, "method": "One cell of this glass, which learned potentials quenched from the melt and DFT then relaxed. One cell's values scatter about the glass's. Springs kept the hot anions from pairing. So fast a quench leaves more disorder than a real glass has, and the composition may really crystallise or unmix. VASP then calculated the cells in r²SCAN+rVV10 at one k-point, without spin. A cell counts as relaxed if no force is over 0.15 eV/Å. A learned potential proposes how the ions follow a strain or a field, and directions in which it slides are pinned. That can leave one cell's modulus a fifth too high. The moduli are Voigt's averages, an upper bound. Neighbours are counted within 1.32 times the cation's usual distance to its three nearest anions, and their means are over the cations. The mean bond length averages each kind of bond's median. The formation energy is from the elements' crystals and molecules, whose runs had their own cutoff and k-meshes, with no correction. The electrons' responses are plain r²SCAN's. The spectrum is of independent electrons on a finer mesh, with the empty bands raised by HSE06's shift. Tauc's line is fitted where α is 30,000 to 200,000 per cm, and no gap is given where it ends well below the cells' lowest transitions. The index is at 633 nm, from ε∞ in a finite field, with that spectrum's dispersion.", "check_against_measurements": {"summary": "Against measurements on dense films and bulk glasses of oxides and oxynitrides, this method's mean error, and its root-mean-square error in a change, were: density 1% low and 5% (45 cases); Young's modulus 18% low and 21% (29 cases); index 1% high and 3% (34 cases); dielectric constant κ 3% low and 37% (76 cases); Tauc gap 13% low and 23% (31 cases, and 1 with no value). Over amorphous materials of all sorts, they were 1% high and 2% for 50 bond lengths, and 1% high and 13% for 53 coordination numbers. No formation energy or thermal conductivity was compared.", "properties": {"density": {"bar": "met", "least_change_taken_as_resolved": "12%"}, "Young's modulus": {"bar": "missed, with an error in a change of 21% (23% among films), against a bar of 11% and 64% for predicting no change", "least_change_taken_as_resolved": "26%"}, "refractive index": {"bar": "missed, with an error in a change of 4.1% among films, against a bar of 3.5% and 19% for predicting no change", "least_change_taken_as_resolved": "7%"}, "dielectric constant κ": {"bar": "missed, with an error in a change of 37% (45% among films), against a bar of 15% and 90% for predicting no change", "least_change_taken_as_resolved": "57%"}, "Tauc gap": {"bar": "missed, with an error in a change of 23%, against a bar of 9% and 39% for predicting no change", "least_change_taken_as_resolved": "26%"}, "mean bond length": {"bar": "missed, with an error in a change of 2.7% among films, against a bar of 2% and 22% for predicting no change", "least_change_taken_as_resolved": "4%"}, "mean coordination number": {"bar": "missed, with an error in a change of 13% (15% among films), against a bar of 10% and 69% for predicting no change", "least_change_taken_as_resolved": "17%"}}}, "atoms_in_the_cell": {"Al": 20, "Hf": 18, "O": 66}, "density_g_per_cm3": 6.761, "youngs_modulus_gpa": 157.069, "mean_coordination": 5.474, "mean_bond_length_angstrom": 1.975, "formation_energy_ev_per_atom": -3.482, "static_dielectric_constant": 13.295, "refractive_index": 1.913, "tauc_gap_ev": 5.735, "bulk_modulus_gpa": 124.878, "shear_modulus_gpa": 60.862, "electronic_dielectric_constant": 3.575, "hse06_gap_between_levels_at_gamma_ev": 5.514, "failures": [], "structure_from_the_learned_potential": {"cubic_cell_side_angstrom": 10.589, "positions_angstrom": {"Al": [[3.042, 4.908, 2.034], [7.037, 6.746, 9.058], [4.068, 9.453, 5.613], [6.383, 9.79, 10.136], [4.476, 7.26, 3.38], [2.432, 7.435, 7.697], [8.616, 10.434, 1.386], [6.385, 5.787, 1.449], [8.151, 5.647, 6.265], [10.444, 3.405, 1.087], [4.533, 1.641, 5.875], [4.47, 5.291, 9.297], [1.398, 5.604, 9.996], [3.264, 10.238, 9.872], [7.563, 2.351, 10.499], [2.553, 5.378, 5.238], [5.426, 2.1, 8.912], [5.092, 6.512, 6.525], [4.807, 2.286, 1.66], [9.216, 6.285, 0.531]], "Hf": [[9.661, 8.057, 8.269], [9.218, 10.467, 5.022], [0.299, 3.482, 7.395], [2.332, 0.703, 2.199], [0.494, 8.686, 1.262], [1.753, 10.487, 7.421], [6.201, 0.161, 3.185], [8.17, 7.747, 3.475], [3.474, 7.628, 0.267], [2.478, 2.617, 9.614], [5.629, 4.212, 4.198], [10.225, 0.874, 9.554], [7.74, 2.58, 6.993], [0.023, 5.847, 3.656], [8.276, 2.854, 3.246], [6.776, 9.739, 7.056], [0.978, 2.756, 4.076], [1.266, 8.633, 4.535]], "O": [[9.817, 8.569, 4.478], [10.033, 3.99, 3.022], [6.312, 0.255, 8.677], [1.701, 0.562, 9.58], [3.095, 6.424, 9.206], [0.867, 2.238, 2.102], [6.235, 2.184, 2.978], [7.02, 4.603, 2.626], [7.325, 3.294, 5.008], [3.459, 0.366, 6.464], [0.384, 2.635, 10.149], [4.482, 3.963, 2.351], [5.36, 0.176, 5.105], [6.433, 5.634, 5.747], [8.91, 6.224, 4.794], [8.673, 2.962, 1.13], [4.24, 3.176, 5.102], [10.504, 9.871, 8.346], [1.592, 1.976, 7.569], [0.71, 7.075, 7.938], [2.384, 1.424, 4.047], [5.622, 6.115, 8.23], [1.487, 7.223, 0.213], [10.424, 5.064, 0.272], [8.369, 0.744, 2.991], [6.157, 7.141, 2.706], [1.25, 4.077, 5.698], [4.265, 3.6, 9.072], [3.732, 8.694, 4.029], [3.347, 6.141, 6.726], [2.464, 8.687, 6.274], [7.314, 9.355, 4.3], [0.536, 10.305, 5.744], [9.022, 4.212, 6.787], [2.507, 9.504, 0.854], [9.665, 7.765, 10.277], [4.265, 5.876, 4.477], [3.467, 6.689, 2.069], [8.3, 6.497, 7.835], [1.078, 9.883, 2.95], [7.136, 8.514, 9.069], [5.675, 2.191, 7.096], [1.275, 6.632, 5.093], [2.734, 8.989, 8.67], [9.806, 1.948, 4.687], [4.41, 0.585, 2.375], [1.437, 4.43, 8.649], [8.285, 0.728, 10.353], [9.043, 8.829, 2.026], [7.537, 6.033, 0.053], [4.724, 9.177, 10.343], [8.566, 9.014, 6.747], [10.34, 10.531, 0.773], [7.781, 0.722, 6.175], [7.16, 3.007, 8.916], [5.863, 2.148, 0.25], [6.809, 9.995, 1.295], [1.95, 4.703, 3.438], [3.17, 2.05, 0.856], [5.055, 6.028, 0.239], [9.128, 6.363, 2.262], [9.495, 1.972, 7.912], [3.943, 1.12, 9.131], [0.904, 7.399, 2.775], [2.407, 4.544, 0.454], [5.288, 8.349, 6.453]]}}, "structure_relaxed_by_dft": {"cubic_cell_side_angstrom": 10.57, "positions_angstrom": {"Al": [[3.043, 4.901, 2.017], [7.018, 6.749, 9.041], [4.049, 9.436, 5.608], [6.399, 9.801, 10.103], [4.452, 7.259, 3.365], [2.424, 7.403, 7.689], [8.604, 10.413, 1.4], [6.367, 5.78, 1.44], [8.14, 5.638, 6.252], [10.423, 3.394, 1.094], [4.508, 1.647, 5.854], [4.461, 5.283, 9.267], [1.392, 5.587, 9.985], [3.268, 10.231, 9.867], [7.543, 2.338, 10.478], [2.566, 5.35, 5.235], [5.412, 2.09, 8.882], [5.082, 6.505, 6.504], [4.805, 2.269, 1.666], [9.194, 6.271, 0.53]], "Hf": [[9.625, 8.055, 8.256], [9.219, 10.444, 5.008], [0.289, 3.466, 7.381], [2.323, 0.684, 2.195], [0.483, 8.66, 1.265], [1.753, 10.453, 7.424], [6.197, 0.149, 3.182], [8.164, 7.717, 3.485], [3.478, 7.626, 0.242], [2.472, 2.618, 9.602], [5.627, 4.217, 4.183], [10.206, 0.872, 9.541], [7.718, 2.578, 6.977], [0.04, 5.833, 3.65], [8.271, 2.851, 3.251], [6.743, 9.764, 6.975], [1.0, 2.749, 4.061], [1.268, 8.613, 4.532]], "O": [[9.8, 8.534, 4.482], [10.029, 3.976, 3.0], [6.302, 0.272, 8.624], [1.693, 0.554, 9.586], [3.075, 6.398, 9.185], [0.881, 2.225, 2.09], [6.23, 2.178, 2.978], [7.01, 4.605, 2.622], [7.315, 3.313, 5.0], [3.437, 0.37, 6.434], [0.378, 2.634, 10.132], [4.48, 3.951, 2.334], [5.37, 0.163, 5.132], [6.427, 5.639, 5.725], [8.914, 6.192, 4.789], [8.655, 2.932, 1.132], [4.215, 3.189, 5.085], [10.485, 9.854, 8.338], [1.565, 1.952, 7.576], [0.692, 7.08, 7.91], [2.391, 1.403, 4.047], [5.609, 6.112, 8.207], [1.488, 7.203, 0.219], [10.402, 5.05, 0.275], [8.358, 0.74, 3.004], [6.136, 7.134, 2.694], [1.26, 4.06, 5.691], [4.257, 3.593, 9.054], [3.701, 8.696, 4.017], [3.344, 6.116, 6.72], [2.467, 8.66, 6.281], [7.299, 9.33, 4.309], [0.547, 10.277, 5.742], [9.004, 4.209, 6.788], [2.503, 9.483, 0.863], [9.642, 7.756, 10.265], [4.255, 5.88, 4.467], [3.454, 6.679, 2.053], [8.276, 6.5, 7.81], [1.049, 9.868, 2.957], [7.144, 8.51, 9.062], [5.654, 2.207, 7.066], [1.292, 6.611, 5.082], [2.739, 8.952, 8.681], [9.805, 1.957, 4.688], [4.402, 0.581, 2.399], [1.421, 4.428, 8.629], [8.252, 0.701, 10.333], [9.029, 8.818, 2.043], [7.521, 6.019, 0.047], [4.735, 9.189, 10.33], [8.54, 9.03, 6.729], [10.321, 10.519, 0.783], [7.77, 0.753, 6.115], [7.138, 3.004, 8.905], [5.846, 2.11, 0.246], [6.796, 9.978, 1.306], [1.956, 4.687, 3.425], [3.18, 2.021, 0.85], [5.038, 6.02, 0.229], [9.126, 6.357, 2.258], [9.457, 1.962, 7.906], [3.921, 1.12, 9.083], [0.915, 7.391, 2.776], [2.394, 4.511, 0.45], [5.27, 8.33, 6.43]]}}, "run_times": ["melt and quench on the learned potential PET-MAD-S 1.6 (with VASP's single points, to correct its pressure), 4 runs (101 to 104 atoms): 5,736 to 6,115 s each on 4 vCPUs (AMD EPYC, Intel Xeon).", "r²SCAN+rVV10 relaxation in VASP, 6 runs (96 to 104 atoms): 186 to 464 s each on 16 vCPUs (AMD EPYC, Intel Xeon).", "r²SCAN response to a field in VASP, 4 runs (101 to 104 atoms): 757 to 1,587 s each on 16 vCPUs (AMD EPYC, Intel Xeon).", "r²SCAN+rVV10 force constants in VASP, 4 runs (101 to 104 atoms): 486 to 679 s each on 16 vCPUs (AMD EPYC, Intel Xeon).", "r²SCAN+rVV10 elastic constants in VASP, 6 runs (96 to 104 atoms): 682 to 1,216 s each on 16 vCPUs (AMD EPYC, Intel Xeon).", "HSE06 levels in VASP, 4 runs (101 to 104 atoms): 131 to 141 s each on 16 vCPUs (AMD EPYC).", "r²SCAN optical spectrum in VASP, 4 runs (101 to 104 atoms): 570 to 991 s each on 16 vCPUs (AMD EPYC).", "melt and quench on the learned potential PET-MAD-S 1.6, 2 runs (96 to 104 atoms): 3,591 to 3,910 s each on 4 vCPUs (Intel Xeon)."]}